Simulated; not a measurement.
{"material": "P-6m2 NbN(10-10) on Pm-3m TiRu(110)", "family": "joints between two conductors", "design": {"substrate": "TiRu", "film": "NbN P-6m2", "fit": 1}, "method": "One abrupt interface between two stoichiometric slabs in vacuum, at 0 K, with the film strained to the substrate. Indices are on the axes of each space group's standard setting. Each crystal was relaxed beforehand in r²SCAN+rVV10 in VASP. The learned potential PET-MAD ranked its faces and endings, and with D3 chose the arrangement, and but for magnetic metals and some other magnets set the film's thinning and inner displacements and each slab's far face, which DFT holds as they are. r²SCAN+rVV10 in our DFT code (PAW, 480 eV, dipole correction) relaxed up to 6 Å on each side of the interface, and the same atoms of each slab alone, for up to three pairs of endings. The values are those of the pair with the highest work of separation less the cost of its two cuts, which is the potential's less what the bare slabs gain in DFT.", "check_against_measurements": {"summary": "The works were compared with published values for 30 pairs. The 6 pairs of solid elements, whose values rest on estimated surface energies, were 0.27 J/m² off (root mean square), but the 24 of a metal on a carbide, nitride or boride, mostly measured as liquid drops and then raised by 28% (the median by which the solid metals' calculated surface energies exceed their liquids' measured surface tensions), were 1.3 J/m² too high on average, and their differences hardly beat predicting none (1.15 against 1.26 J/m²). The work functions of 41 faces, nearly all of elements, were 0.31 eV off, and 0.11 eV too low on average. Works between other compounds, and the distance, are unchecked. About a fifth of the library was added after this comparison: most of its magnets, ordered alloys and semimetals, every crystal of over 24 atoms, and those with Pr, Nd or a noble gas.", "properties": {"work of separation": {"bar": "missed, with an error in a change of 1.18 J/m², against a bar of 0.45 and 1.44 for predicting no change", "least_change_taken_as_resolved": "1.45 J/m²"}, "contact potential": {"bar": "missed, with an error in a change of 0.41 eV, against a bar of 0.30 and 0.82 for predicting no change", "least_change_taken_as_resolved": "0.45 eV"}}}, "warnings": ["Nothing tests how far the two crystals would react in time, or whether this interface could be grown. Other faces, endings or oxygen contents can give very different values."], "substrate": {"formula": "TiRu", "space_group": "Pm-3m", "lattice_lengths_A": [3.064, 3.064, 3.064], "face": "(110)", "cells_in_the_ending": 1, "outer_planes_before_relaxing": "TiRu, TiRu at 2.2 Å", "on_the_relaxed_bare_face": "each element's outermost atom lies at a depth of 0.0 Å for Ti and 0.2 Å for Ru", "bare_work_function_eV": 4.61}, "film": {"formula": "NbN", "space_group": "P-6m2", "lattice_lengths_A": [2.948, 2.948, 2.873], "face": "(10-10)", "cells_in_the_ending": 1, "outer_planes_before_relaxing": "N, Nb at 0.9 Å, N at 2.6 Å", "on_the_relaxed_bare_face": "each element's outermost atom lies at a depth of 0.0 Å for N and 0.6 Å for Nb", "note": "The lattice lengths are the unstrained crystal's, and the bare levels the strained film's.", "bare_work_function_eV": 5.4}, "fit": "3 cells of NbN(10-10) on 2 of TiRu(110), with [1-210] along [001], in 26.5 Å² and 54 atoms; the film is strained by +3.9% and +0.5% in the plane and −1.2% along its normal", "values": {"work_of_separation_J_per_m2": 3.99, "shortest_distance_across_A": 1.92, "contact_potential_eV": 0.79}, "standard_errors": {}, "definitions": {"work_of_separation_J_per_m2": "The energy to part the interface into two relaxed slabs, with the film still strained.", "shortest_distance_across_A": "The shortest distance between an atom of the substrate and one of the film.", "contact_potential_eV": "The film's work function less the substrate's, on the bare faces that join."}, "search": ["the learned potential PET-MAD, with D3's dispersion, relaxed 32 placings, and has a work of separation of 4.36 J/m² for this one", "TiRu ends, before relaxing and in one cell of its face, in TiRu, TiRu at 2.2 Å", "NbN ends, before relaxing and in one cell of its face, in N, Nb at 0.9 Å, N at 2.6 Å"], "other_endings": [], "bonding": "shortest distance across 1.92 Å (N–Ti, the film's atom first); contacts within 1.17 times their covalent radii and 0.7 Å of both atoms' shortest: N–Ti 11.3 per nm² at 1.92–2.28 Å, N–Ru 7.5 per nm² at 2.30 Å, Nb–Ru 7.5 per nm² at 2.81–2.82 Å, Nb–Ti 3.8 per nm² at 2.85 Å", "structure": {"cell_A": [[3.064, 0.0, 0.0], [0.0, 8.665, 0.0], [0.0, 0.0, 38.4]], "symbols": "Ti Ru Ti Ru Ti Ru Ti Ru Ti Ru Ti Ru Ti Ru Ti Ru Ti Ru Ti Ru Ti Ru Ti Ru Nb N Nb N Nb N Nb N Nb N Nb N Nb N Nb N Nb N Nb N Nb N Nb N Nb N Nb N Nb N", "substrate_atoms": 24, "positions_from_the_learned_potential_A": [[0.01, 2.17, 7.47], [1.54, 8.66, 7.63], [0.0, 8.66, 9.6], [1.53, 2.17, 9.66], [3.06, 2.17, 11.81], [1.53, 8.66, 11.83], [3.06, 8.66, 13.96], [1.53, 2.16, 13.96], [3.05, 2.16, 16.14], [1.52, 8.66, 16.14], [0.1, 8.66, 18.39], [1.39, 2.18, 18.18], [0.01, 6.5, 7.47], [1.54, 4.33, 7.63], [0.0, 4.33, 9.6], [1.53, 6.5, 9.66], [3.06, 6.5, 11.81], [1.53, 4.33, 11.83], [0.0, 4.33, 13.97], [1.53, 6.5, 13.96], [3.05, 6.5, 16.14], [1.53, 4.33, 16.1], [0.02, 4.33, 18.37], [1.39, 6.48, 18.18], [1.84, 5.77, 30.93], [0.3, 7.21, 30.18], [0.3, 5.77, 28.48], [1.84, 7.21, 27.63], [1.84, 5.77, 25.95], [0.31, 7.21, 25.11], [0.3, 5.77, 23.42], [1.85, 7.21, 22.58], [1.81, 5.78, 20.88], [0.4, 7.25, 20.06], [1.84, 8.66, 30.93], [0.3, 1.44, 30.18], [0.3, 8.66, 28.48], [1.84, 1.44, 27.63], [1.84, 8.66, 25.95], [0.31, 1.44, 25.11], [0.32, 8.66, 23.42], [1.85, 1.44, 22.58], [1.87, 8.66, 20.88], [0.4, 1.4, 20.06], [1.84, 2.88, 30.93], [0.3, 4.32, 30.18], [0.3, 2.88, 28.48], [1.84, 4.33, 27.63], [1.84, 2.88, 25.95], [0.31, 4.33, 25.11], [0.3, 2.88, 23.42], [1.82, 4.32, 22.61], [1.81, 2.87, 20.88], [0.23, 4.33, 20.3]], "relaxed_positions_A": [[0.01, 2.17, 7.47], [1.54, 8.66, 7.63], [0.0, 8.66, 9.6], [1.53, 2.17, 9.66], [3.06, 2.17, 11.81], [1.53, 8.66, 11.83], [3.07, 8.66, 13.98], [1.54, 2.17, 13.96], [3.1, 2.18, 16.14], [1.54, 8.66, 16.13], [0.08, 8.66, 18.33], [1.43, 2.13, 18.22], [0.01, 6.5, 7.47], [1.54, 4.33, 7.63], [0.0, 4.33, 9.6], [1.53, 6.5, 9.66], [3.06, 6.5, 11.81], [1.53, 4.33, 11.83], [0.01, 4.33, 13.98], [1.54, 6.5, 13.96], [3.1, 6.48, 16.14], [1.56, 4.33, 16.13], [0.04, 4.33, 18.42], [1.43, 6.54, 18.22], [1.77, 5.77, 30.92], [0.24, 7.22, 30.17], [0.24, 5.77, 28.47], [1.78, 7.22, 27.62], [1.78, 5.77, 25.94], [0.25, 7.22, 25.1], [0.25, 5.77, 23.43], [1.79, 7.22, 22.57], [1.75, 5.77, 20.91], [0.31, 7.24, 20.11], [1.77, 8.66, 30.92], [0.24, 1.44, 30.17], [0.24, 8.66, 28.47], [1.78, 1.44, 27.62], [1.78, 8.66, 25.94], [0.25, 1.44, 25.1], [0.25, 8.66, 23.4], [1.79, 1.43, 22.57], [1.78, 8.66, 20.84], [0.32, 1.41, 20.1], [1.77, 2.89, 30.92], [0.24, 4.33, 30.17], [0.24, 2.88, 28.47], [1.78, 4.33, 27.62], [1.78, 2.88, 25.94], [0.25, 4.33, 25.1], [0.25, 2.88, 23.43], [1.76, 4.33, 22.62], [1.75, 2.89, 20.91], [0.18, 4.33, 20.34]], "largest_force_eV_per_A": 0.05}, "run_times": ["structure search with the learned potential PET-MAD and D3 (54 atoms): 81 s on 16 vCPUs (AMD EPYC).", "r²SCAN+rVV10 relaxation of a slab in our DFT code, 3 runs (24 to 54 atoms): 50 to 80 s each on 16 vCPUs (AMD EPYC, Intel Xeon).", "r²SCAN+rVV10 single point of a slab in our DFT code, 3 runs (24 to 54 atoms): 17 to 138 s each on 16 vCPUs (AMD EPYC)."]}